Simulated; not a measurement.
{"film": "amorphous GeO₂", "guest": "K", "charge": "+1", "method": "Plane-wave PAW DFT in our DFT code, at Γ, in fixed periodic cells with one added atom of the guest. Many starts were proposed by a learned potential, and r²SCAN found every structure here, with a cutoff of 330 eV, coarse grids and a held total spin. Energies are single points at those structures, with a free spin and the program's search for lower electronic states, in r²SCAN, r²SCAN+rVV10 and PBEsol at 570 eV, and in HSE06 and DD-PBE0 at 510 eV. (The cutoffs are smooth, and the program's warnings quote their upper ends, 10% higher.) Another method may prefer another site, spin or path than r²SCAN's. DD-PBE0 is PBE0 with 1/ε∞ of exact exchange, here 0.4. A full shell with a wide gap was tested for a magnetic state only in r²SCAN. There is no spin–orbit coupling, and no thermal or zero-point term. A cell's highest filled and lowest empty Kohn–Sham levels are given where they lie at the guest, shifted for its images, which can put them outside the gap.", "cells": "The film is modelled by 6 periodic cells, with no surface, which were chosen from 11 for a low energy and a wide gap. First the learned potential PET-MAD-S 1.6 quenched them from the melt at a median rate of about 60 K/ps, with springs to keep hot anions from pairing. r²SCAN, in an earlier build of our DFT code, then aged each by keeping whichever of over 100 local disturbances lowered it, and r²SCAN+rVV10 relaxed it to zero stress. This record uses 2 of them.", "check_against_measurements": "This film and charge haven't been checked. In the method's main check, which it missed, singly charged ions' barriers in SiO₂ and As₂Se₃ were about a quarter too low. Six looser comparisons were from 56% too low to 31% too high, and four disputed or doubtful measurements were missed by factors of 2 to 9.", "known_errors": "Cells' barriers scatter by a median 21% of their mean. A missed chain leaves a barrier too high, and a missed site too low. Searched twice as hard from another seed, 11 barriers under 2.8 eV moved by a mean of 7% (37% at worst). Higher ones are usually too high: 11 moved by a mean of 12% (39% at worst), mostly downwards. The RPA, at r²SCAN's structures, differed from 113 full shells' barriers by a mean of 4%, and VASP's r²SCAN from 14 barriers by 1%. In cells four times as large, 9 barriers at charge +1 moved by a mean of 1.4%, and 3 other saddles weren't found again. Real films have rarer and deeper traps, and other defects, than a few small cells do.", "film_alone": {"atoms_in_a_cell": {"Ge": 36, "O": 72}, "density_g_per_cm3": 3.45, "r²SCAN_permittivity_at_Γ_as_a_median_of_three_cells": {"static": 5.12, "optical": 2.5}, "gap_at_Γ_eV": {"r²SCAN": 4.08, "r²SCAN+rVV10": 4.04, "PBEsol": 3.39, "HSE06": 5.33, "DD-PBE0": 7.73}}, "definitions": "A cell's barrier is the highest top on the lowest chain of hops found that takes the guest from its lowest site to a site at least 10 Å away, and counts from the lowest site. The search, in r²SCAN, pulled the guest from the low sites in many directions, ran elastic bands between some of them, converged the saddles that mattered, and relaxed to both sides of each. The other methods were run only at the first site and r²SCAN's one or two highest tops, so they can miss their own highest. It's that atom's own barrier, with no field and no other defect. The charge is the whole cell's, and the barrier has no correction for its images. The film's strain energy is that of its atoms as they stand, with the guest taken away, over the untouched film. Its lasting change compares the last site with the first, each emptied and relaxed. Two of the film's atoms count as bonded up to 0.33 Å over their covalent radii's sum, unless both are Si, Ge, B or P and they share two or more N, O or C neighbours. A bond is listed as broken or made only if their distance also changes by over 0.5 Å, and a metal's contacts with metals, Si or Ge aren't listed.", "this_charge's_mean_energy_over_the_stablest_at_mid-gap_eV": {"r²SCAN": 0.0, "HSE06": 0.0}, "mean_barrier_eV": {"r²SCAN": 0.59, "r²SCAN+rVV10": 0.56, "PBEsol": 0.49, "HSE06": 0.64, "DD-PBE0": 0.62}, "methods_spread_percent_of_r²SCAN's": 25, "methods_agree_on_the_cells'_order": true, "rates": {"about": "log₁₀ of the rate a second of such a move, from each method's mean barrier, with an assumed prefactor of 10¹³ a second, no field, and the film and the charge unchanged. An error of 0.2 eV is 1.5 powers of ten at 400 °C.", "100 °C": {"r²SCAN": 5.0, "r²SCAN+rVV10": 5.4, "PBEsol": 6.4, "HSE06": 4.4, "DD-PBE0": 4.6, "r²SCAN's_slowest_and_fastest_cells": [4.4, 5.7]}, "400 °C": {"r²SCAN": 8.6, "r²SCAN+rVV10": 8.8, "PBEsol": 9.3, "HSE06": 8.2, "DD-PBE0": 8.4, "r²SCAN's_slowest_and_fastest_cells": [8.2, 8.9]}}, "by_cell": {"cell 1": {"search": "116 pulls and 2 bands met 17 sites and 7 converged saddles, in 2,202 force calls, until nothing was left to try.", "barrier_eV": {"r²SCAN": 0.54, "r²SCAN+rVV10": 0.53, "PBEsol": 0.45, "HSE06": 0.57, "DD-PBE0": 0.57}, "r²SCAN": {"lowest_site": {"film's_bonds_changed": "none", "neighbours_Å": "O 2.94, O 2.98, O 3.02, O 3.02, O 3.02, O 3.18", "guest's_Bader_charge_e": 0.93, "cell's_moment_μB": 0, "film's_strain_energy_eV": 0.23, "atoms_within_3.6_Å_of_the_guest_xyz": "O -1.71 -0.66 -2.30; O 1.69 2.23 1.01; O -0.93 2.41 1.56; O -2.79 -0.87 0.73; O 0.51 -0.80 2.87; O -1.78 2.00 -1.71; O 3.21 -0.89 -0.42; O -1.51 -3.16 -0.40"}, "highest_top": {"distance_from_the_lowest_site_Å": 6.0, "film's_bonds_changed_since_then": "none", "neighbours_Å": "O 2.58, O 2.61, O 2.77, O 2.97, O 3.07, O 3.07", "guest's_Bader_charge_e": 0.9, "cell's_moment_μB": 0, "film's_strain_energy_eV": 0.54, "atoms_within_3.6_Å_of_the_guest_xyz": "O -0.04 1.95 -1.68; O 2.18 -0.88 1.14; O -2.46 -1.26 -0.18; O -0.23 -2.96 -0.01; O -1.80 -0.07 -2.49; O 2.72 -0.25 -1.41; O -1.08 -0.06 3.20; Ge -1.92 -2.81 0.49; Ge -1.39 1.59 -2.75; O 1.44 3.29 0.18"}, "hops": [{"top_eV": 0.49, "neighbours_at_the_top_Å": "O 2.63, O 2.65, O 2.76, O 3.05, O 3.06, O 3.17, O 3.19", "next_site_eV": 0.4, "neighbours_there_Å": "O 2.68, O 2.71, O 2.88, O 2.97, O 3.14, O 3.19", "guest_moves_Å": 5.6, "film's_largest_move_Å": 0.3, "lesser_sites_passed": 2}, {"top_eV": 0.54, "neighbours_at_the_top_Å": "O 2.58, O 2.61, O 2.77, O 2.97, O 3.07, O 3.07", "next_site_eV": 0.14, "neighbours_there_Å": "O 2.79, O 2.83, O 2.92, O 2.94, O 3.22", "guest_moves_Å": 6.9, "film's_largest_move_Å": 0.3, "lesser_sites_passed": 1}, {"top_eV": 0.37, "neighbours_at_the_top_Å": "O 2.77, O 2.86, O 3.06", "next_site_eV": 0.31, "neighbours_there_Å": "O 2.82, O 2.93, O 3.01, O 3.19", "guest_moves_Å": 3.3, "film's_largest_move_Å": 0.2, "lesser_sites_passed": 1}], "film's_bonds_changed_at_the_end": "none", "lasting_change_in_the_film_eV": 0.0}}, "cell 2": {"search": "307 pulls and 4 bands met 24 sites and 6 converged saddles, in 5,776 force calls, of which the last 3,569 gained little or nothing.", "barrier_eV": {"r²SCAN": 0.64, "r²SCAN+rVV10": 0.6, "PBEsol": 0.54, "HSE06": 0.71, "DD-PBE0": 0.67}, "r²SCAN": {"lowest_site": {"film's_bonds_changed": "none", "neighbours_Å": "O 2.82, O 2.88, O 2.99, O 3.02, O 3.21, O 3.27", "guest's_Bader_charge_e": 0.93, "cell's_moment_μB": 0, "film's_strain_energy_eV": 0.26, "atoms_within_3.6_Å_of_the_guest_xyz": "O 1.54 1.48 -1.84; O -1.45 1.71 1.81; O 0.74 -2.21 -1.87; O -0.46 -0.56 2.93; O 1.81 1.00 2.46; O 1.50 2.86 0.52; O 3.06 -1.13 -1.09"}, "highest_top": {"distance_from_the_lowest_site_Å": 6.8, "film's_bonds_changed_since_then": "none", "neighbours_Å": "O 2.61, O 2.64, O 2.65, O 2.69, O 2.74, O 3.08", "guest's_Bader_charge_e": 0.89, "cell's_moment_μB": 0, "film's_strain_energy_eV": 0.54, "atoms_within_3.6_Å_of_the_guest_xyz": "O -2.11 -0.87 -1.27; O 2.23 0.42 1.35; O 1.73 1.06 -1.69; O -1.45 -1.94 1.17; O 0.84 2.59 0.38; O 0.52 -1.12 2.83; Ge -2.20 -2.36 -0.36; Ge 1.36 2.78 -1.29; Ge 2.07 2.15 1.57; Ge 2.23 -0.86 2.55; O -2.25 1.70 -2.24"}, "hops": [{"top_eV": 0.64, "neighbours_at_the_top_Å": "O 2.61, O 2.64, O 2.65, O 2.69, O 2.74, O 3.08", "next_site_eV": 0.05, "neighbours_there_Å": "O 2.69, O 2.71, O 2.98, O 3.19", "guest_moves_Å": 11.3, "film's_largest_move_Å": 0.1, "lesser_sites_passed": 7}], "film's_bonds_changed_at_the_end": "none", "lasting_change_in_the_film_eV": 0.0}}}, "run_times": ["further relaxations at one charge, in r²SCAN at the searches' cutoff, in our DFT code, 2 runs (109 atoms): 613 to 849 s each on 8 vCPUs (AMD EPYC).", "a stretch of the search for hops, in r²SCAN at the searches' cutoff, in our DFT code, 4 runs (109 atoms): 575 to 7,635 s each on 16 vCPUs (AMD EPYC, Intel Xeon, Intel Xeon 6975P-C).", "single points in r²SCAN, with the search for lower states, in our DFT code, 4 runs (108 to 109 atoms): 137 to 362 s each on 8 vCPUs (AMD EPYC, Intel Xeon).", "single points in r²SCAN, then r²SCAN+rVV10, then PBEsol, with the search for lower states, in our DFT code, 5 runs (109 atoms): 113 to 197 s each on 8 vCPUs (AMD EPYC 9755, Intel Xeon).", "single points in HSE06, then DD-PBE0, with the search for lower states, in our DFT code, 5 runs (109 atoms): 173 to 488 s each on 16 vCPUs (AMD EPYC, Intel Xeon).", "relaxations of the film with the guest taken out, in r²SCAN at the searches' cutoff, in our DFT code, 2 runs (108 atoms): 176 to 549 s each on 4 vCPUs (Intel Xeon)."]}